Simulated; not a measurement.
{"formula": "RuZn3", "space_group": "I4/mmm", "property": "Raman spectrum", "method": {"name": "harmonic modes at Γ, from force constants by displacements in r²SCAN", "program": "The DFT code, with our own scripts for the modes and their symmetries", "known_error": "In our tests on 8 metals, half of 23 measured Raman lines were met within 2.1%, but three were 13 to 15% off."}, "notes": ["The lines' areas aren't calculated.", "Scattering by magnons is left out.", "The k-points can move a metal's low modes far: in our tests a denser mesh raised one by half in one metal, and made a large imaginary one real in another.", "The remaining notes are on the crystal's structure and ground state.", "r²SCAN can give a metal moments that are too large, or that the real one lacks, and can choose the wrong order."], "caution": "Some of these results are doubtful; see the notes after them.", "values": {"lines_allowed_by_symmetry": 6, "strongest_line_cm-1": null, "strongest_line_percent_of_area": null, "strongest_line_efficiency_1e-9_per_cm_per_sr": null, "total_efficiency_1e-9_per_cm_per_sr": null, "lines": [{"frequency_cm-1": 102, "symmetry": "Eg", "kinetic_energy_and_motion": "Ru 51%, Zn 49%"}, {"frequency_cm-1": 149, "symmetry": "A1g", "kinetic_energy_and_motion": "Zn 98%"}, {"frequency_cm-1": 156, "symmetry": "B1g", "kinetic_energy_and_motion": "Zn 100%"}, {"frequency_cm-1": 169, "symmetry": "A1g", "kinetic_energy_and_motion": "Ru 98%"}, {"frequency_cm-1": 188, "symmetry": "Eg", "kinetic_energy_and_motion": "Zn 82%, Ru 18%"}, {"frequency_cm-1": 223, "symmetry": "Eg", "kinetic_energy_and_motion": "Zn 69%, Ru 31%"}], "optical_modes_by_where_symmetry_allows_them": {"Raman": "2A1g + B1g + 3Eg", "infrared": "3A2u + 4Eu", "neither Raman nor infrared": "B2u"}}, "structure": {"cell": {"a": 3.717, "c": 15.643}, "sites": [["Ru", "4e", 0, 0, 0.119], ["Zn", "4c", 0, 0.5, 0], ["Zn", "4d", 0, 0.5, 0.25], ["Zn", "4e", 0, 0, 0.3714]], "relaxed_in": "r²SCAN", "starting_structure": "a measured one from the Crystallography Open Database"}, "ground_state": {"method": "r²SCAN", "program": "dft", "energy_above_hull_meV_per_atom": 0, "magnetic_order": "antiferromagnetic"}, "notes_on_the_results": {"notes": ["In r²SCAN the crystal has no gap, so any laser would be in resonance.", "A separate calculation of its harmonic spectrum, by frozen waves, found no imaginary mode at its own wavevectors.", "The remaining notes are on the crystal's structure and ground state.", "Learned potentials relaxed some other structures of this formula and put them higher, and DFT didn't calculate them, so one may still be lower.", "The ground state leaves out spin–orbit coupling, which is strong on Ru, and can change or remove the moments, and with them the order and any gap."]}, "run_times": {"this_property": ["r²SCAN finite-difference Γ-point phonons with their ground state (8 atoms, 800 k-points, spin-polarised): 7.5 min on 16 vCPUs (AMD EPYC)."]}}